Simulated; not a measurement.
{"material": "amorphous Y₅₀Ti₂₆Al₂₄ oxide", "family": "amorphous high-κ oxides", "design": {"base": "Y", "second": "Al", "second_percent": 24, "third": "Ti", "third_percent": 26, "fourth": null, "fourth_percent": 0, "nitrogen": 0}, "nominal_atomic_percent": {"Al": 9.13, "O": 61.98, "Ti": 9.89, "Y": 19.01}, "method": "One cell of this glass, which learned potentials quenched from the melt and DFT then relaxed. One cell's values scatter about the glass's. Springs kept the hot anions from pairing. So fast a quench leaves more disorder than a real glass has, and the composition may really crystallise or unmix. VASP then calculated the cells in r²SCAN+rVV10 at one k-point, without spin. A cell counts as relaxed if no force is over 0.15 eV/Å. A learned potential proposes how the ions follow a strain or a field, and directions in which it slides are pinned. That can leave one cell's modulus a fifth too high. The moduli are Voigt's averages, an upper bound. Neighbours are counted within 1.32 times the cation's usual distance to its three nearest anions, and their means are over the cations. The mean bond length averages each kind of bond's median. The formation energy is from the elements' crystals and molecules, whose runs had their own cutoff and k-meshes, with no correction. The electrons' responses are plain r²SCAN's. The spectrum is of independent electrons on a finer mesh, with the empty bands raised by HSE06's shift. Tauc's line is fitted where α is 30,000 to 200,000 per cm, and no gap is given where it ends well below the cells' lowest transitions. The index is at 633 nm, from ε∞ in a finite field, with that spectrum's dispersion.", "check_against_measurements": {"summary": "Against measurements on dense films and bulk glasses of oxides and oxynitrides, this method's mean error, and its root-mean-square error in a change, were: density 1% low and 5% (45 cases); Young's modulus 18% low and 21% (29 cases); index 1% high and 3% (34 cases); dielectric constant κ 3% low and 37% (76 cases); Tauc gap 13% low and 23% (31 cases, and 1 with no value). Over amorphous materials of all sorts, they were 1% high and 2% for 50 bond lengths, and 1% high and 13% for 53 coordination numbers. No formation energy or thermal conductivity was compared.", "properties": {"density": {"bar": "met", "least_change_taken_as_resolved": "12%"}, "Young's modulus": {"bar": "missed, with an error in a change of 21% (23% among films), against a bar of 11% and 64% for predicting no change", "least_change_taken_as_resolved": "26%"}, "refractive index": {"bar": "missed, with an error in a change of 4.1% among films, against a bar of 3.5% and 19% for predicting no change", "least_change_taken_as_resolved": "7%"}, "dielectric constant κ": {"bar": "missed, with an error in a change of 37% (45% among films), against a bar of 15% and 90% for predicting no change", "least_change_taken_as_resolved": "57%"}, "Tauc gap": {"bar": "missed, with an error in a change of 23%, against a bar of 9% and 39% for predicting no change", "least_change_taken_as_resolved": "26%"}, "mean bond length": {"bar": "missed, with an error in a change of 2.7% among films, against a bar of 2% and 22% for predicting no change", "least_change_taken_as_resolved": "4%"}, "mean coordination number": {"bar": "missed, with an error in a change of 13% (15% among films), against a bar of 10% and 69% for predicting no change", "least_change_taken_as_resolved": "17%"}}}, "atoms_in_the_cell": {"Al": 9, "O": 62, "Ti": 10, "Y": 19}, "density_g_per_cm3": 4.559, "youngs_modulus_gpa": 107.831, "mean_coordination": 5.974, "mean_bond_length_angstrom": 2.129, "formation_energy_ev_per_atom": -3.6, "static_dielectric_constant": 23.111, "refractive_index": 2.025, "tauc_gap_ev": 4.412, "bulk_modulus_gpa": 104.029, "shear_modulus_gpa": 40.622, "electronic_dielectric_constant": 3.96, "hse06_gap_between_levels_at_gamma_ev": 4.44, "failures": [], "structure_from_the_learned_potential": {"cubic_cell_side_angstrom": 10.746, "positions_angstrom": {"Al": [[9.782, 5.555, 8.625], [8.877, 5.602, 3.956], [9.047, 8.577, 3.023], [3.738, 8.518, 4.882], [8.218, 9.926, 5.881], [10.732, 9.824, 1.213], [3.437, 1.569, 3.556], [9.204, 7.493, 6.135], [3.917, 6.873, 7.184]], "O": [[3.436, 0.443, 2.162], [0.855, 0.659, 6.956], [7.049, 2.047, 10.098], [2.122, 8.794, 4.257], [1.335, 5.616, 1.702], [9.288, 8.754, 1.104], [5.257, 9.085, 8.661], [6.773, 8.893, 6.429], [3.234, 7.303, 8.93], [3.491, 0.144, 7.621], [7.635, 5.258, 2.766], [7.938, 0.321, 2.281], [4.379, 1.861, 9.671], [1.304, 9.043, 8.964], [0.088, 6.914, 5.827], [7.1, 7.348, 10.632], [4.693, 2.698, 1.163], [2.784, 3.171, 3.217], [5.177, 1.785, 3.754], [3.608, 6.903, 0.782], [8.915, 4.243, 9.517], [7.224, 0.2, 4.786], [5.942, 4.284, 5.085], [9.677, 6.85, 2.958], [6.343, 4.651, 0.426], [3.517, 8.574, 6.774], [4.701, 10.076, 5.113], [1.306, 4.792, 9.784], [3.963, 4.514, 9.771], [7.289, 8.398, 2.695], [9.074, 8.756, 4.824], [4.399, 6.782, 5.35], [5.578, 6.509, 7.861], [1.863, 5.541, 4.34], [8.057, 3.129, 6.848], [1.468, 3.348, 5.766], [10.067, 4.534, 4.696], [7.876, 2.626, 3.957], [4.621, 8.404, 3.249], [10.734, 4.631, 7.489], [2.74, 5.426, 7.024], [6.321, 3.857, 8.504], [2.53, 0.945, 4.924], [9.148, 9.036, 7.301], [1.956, 2.573, 8.408], [9.931, 3.726, 1.32], [8.623, 6.456, 7.618], [1.331, 8.617, 1.225], [5.765, 9.787, 0.919], [10.037, 6.59, 10.002], [7.833, 9.833, 9.833], [10.574, 1.692, 3.808], [9.588, 1.816, 8.595], [3.421, 10.307, 10.324], [9.378, 0.536, 5.679], [10.428, 9.805, 2.976], [4.714, 5.111, 2.913], [6.221, 0.629, 7.44], [0.04, 0.368, 0.023], [2.025, 2.561, 0.681], [4.083, 2.658, 6.388], [7.942, 6.437, 5.183]], "Ti": [[2.634, 1.584, 6.749], [3.05, 9.3, 8.65], [3.395, 1.448, 0.477], [8.009, 2.837, 8.715], [2.476, 4.257, 8.576], [0.861, 5.235, 5.894], [8.719, 1.084, 3.726], [5.546, 3.311, 10.104], [7.486, 8.97, 0.72], [5.243, 9.922, 6.841]], "Y": [[8.666, 5.48, 0.76], [6.244, 3.513, 2.659], [0.706, 10.48, 4.841], [6.257, 2.093, 5.701], [5.931, 10.348, 3.165], [0.601, 3.608, 3.086], [5.996, 6.714, 3.703], [3.528, 9.021, 1.447], [10.227, 2.503, 6.335], [1.07, 7.21, 3.201], [6.918, 5.156, 6.764], [0.093, 2.705, 10.376], [3.685, 4.426, 4.963], [3.234, 4.627, 1.387], [10.367, 10.442, 8.612], [5.094, 6.459, 10.049], [1.413, 6.996, 10.424], [5.799, 0.182, 9.693], [7.373, 8.172, 8.441]]}}, "structure_relaxed_by_dft": {"cubic_cell_side_angstrom": 10.741, "positions_angstrom": {"Al": [[9.773, 5.55, 8.61], [8.871, 5.593, 3.945], [9.05, 8.569, 3.02], [3.748, 8.52, 4.887], [8.213, 9.93, 5.891], [10.731, 9.805, 1.207], [3.433, 1.572, 3.558], [9.194, 7.498, 6.122], [3.924, 6.872, 7.185]], "O": [[3.436, 0.447, 2.164], [0.866, 0.661, 6.954], [7.03, 2.053, 10.09], [2.135, 8.794, 4.255], [1.327, 5.605, 1.712], [9.279, 8.755, 1.109], [5.263, 9.08, 8.655], [6.777, 8.888, 6.429], [3.232, 7.31, 8.922], [3.503, 0.144, 7.626], [7.628, 5.254, 2.753], [7.954, 0.34, 2.308], [4.359, 1.849, 9.658], [1.294, 9.042, 8.948], [0.082, 6.917, 5.815], [7.103, 7.325, 10.619], [4.68, 2.685, 1.152], [2.779, 3.173, 3.222], [5.176, 1.787, 3.753], [3.592, 6.89, 0.785], [8.89, 4.247, 9.49], [7.218, 0.22, 4.807], [5.94, 4.292, 5.072], [9.672, 6.845, 2.96], [6.315, 4.651, 0.4], [3.521, 8.571, 6.769], [4.708, 10.074, 5.122], [1.306, 4.773, 9.805], [3.942, 4.506, 9.751], [7.29, 8.398, 2.696], [9.055, 8.769, 4.818], [4.412, 6.786, 5.355], [5.583, 6.506, 7.87], [1.875, 5.56, 4.344], [8.068, 3.148, 6.831], [1.475, 3.366, 5.76], [10.069, 4.533, 4.685], [7.868, 2.653, 3.97], [4.629, 8.405, 3.255], [0.032, 4.642, 7.505], [2.764, 5.436, 7.019], [6.285, 3.815, 8.452], [2.53, 0.942, 4.925], [9.148, 9.027, 7.294], [1.951, 2.566, 8.409], [9.911, 3.726, 1.317], [8.623, 6.451, 7.602], [1.338, 8.606, 1.21], [5.762, 9.764, 0.925], [10.032, 6.585, 9.986], [7.828, 9.821, 9.834], [10.566, 1.688, 3.838], [9.59, 1.826, 8.584], [3.418, 10.285, 10.315], [9.373, 0.545, 5.704], [10.472, 9.752, 2.977], [4.71, 5.107, 2.907], [6.243, 0.623, 7.45], [0.04, 0.358, 0.021], [2.009, 2.555, 0.69], [4.082, 2.649, 6.382], [7.945, 6.439, 5.17]], "Ti": [[2.634, 1.572, 6.757], [3.041, 9.294, 8.646], [3.384, 1.444, 0.481], [7.996, 2.828, 8.694], [2.442, 4.26, 8.556], [0.867, 5.247, 5.874], [8.705, 1.112, 3.763], [5.52, 3.299, 10.066], [7.474, 8.941, 0.723], [5.255, 9.917, 6.85]], "Y": [[8.644, 5.476, 0.746], [6.239, 3.512, 2.648], [0.708, 10.47, 4.847], [6.242, 2.105, 5.717], [5.937, 10.351, 3.172], [0.595, 3.598, 3.072], [5.996, 6.703, 3.709], [3.526, 9.007, 1.457], [10.235, 2.515, 6.339], [1.07, 7.221, 3.193], [6.92, 5.16, 6.755], [0.082, 2.704, 10.366], [3.681, 4.432, 4.96], [3.224, 4.617, 1.379], [10.35, 10.44, 8.604], [5.09, 6.44, 10.053], [1.414, 6.982, 10.414], [5.802, 0.177, 9.704], [7.374, 8.158, 8.445]]}}, "run_times": ["melt and quench on the learned potential PET-MAD-S 1.6 (with VASP's single points, to correct its pressure), 6 runs (100 atoms): 7,088 to 8,161 s each on 4 vCPUs (AMD EPYC).", "r²SCAN+rVV10 relaxation in VASP, 6 runs (100 atoms): 409 to 1,080 s each on 16 vCPUs (AMD EPYC).", "r²SCAN response to a field in VASP, 4 runs (100 atoms): 2,130 to 3,448 s each on 16 vCPUs (AMD EPYC).", "r²SCAN+rVV10 force constants in VASP, 4 runs (100 atoms): 585 to 1,401 s each on 16 vCPUs (AMD EPYC).", "r²SCAN+rVV10 elastic constants in VASP, 6 runs (100 atoms): 921 to 1,778 s each on 16 vCPUs (AMD EPYC).", "HSE06 levels in VASP, 4 runs (100 atoms): 233 to 417 s each on 16 vCPUs (AMD EPYC, Intel Xeon).", "r²SCAN optical spectrum in VASP, 4 runs (100 atoms): 675 to 1,312 s each on 16 vCPUs (AMD EPYC, Intel Xeon)."]}